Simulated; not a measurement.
{"formula": "Mg3Pt3Al", "space_group": "Cmmm", "property": "orbital make-up of the electronic states", "method": {"name": "r²SCAN, with Löwdin's projections of the states", "program": "our DFT code", "known_error": "In our tests on 61 crystals, our DFT code and VASP agreed within 0.05 eV on a centre and 1 point on a share nine times in ten, but another choice of orbitals often changes a share by 10 to 60% of itself, and typically moves a centre by 0.1 eV, or by 0.3 for an early metal's d and 0.7 for a metal's p."}, "notes": ["Our DFT code projects the states on free atoms' orbitals, made orthogonal by Löwdin's method, and our own script averages over energy, so counts and shares are approximate.", "A shell's centre is the mean energy of the middle 80% of its filled states, over all its element's atoms, and its marks are the means around their 10% and 90% points. Its count includes its share of the bonds, so a formally empty shell has one too.", "Energies are from the Fermi level, and states are counted down to −12 eV, or −17 for Al 3p. A shell may have gaps between its marks, so its centre is a mean and needn't be a level. Weight in a distant band can pull a mark far out, and the centre too.", "Densities of states are of both spins, and are converged to about 5%, except beside narrow peaks and in dips. Those at the Fermi level are averaged over about 0.1 eV, so beside a steep edge they take in its tail.", "These states are calculated without spin–orbit coupling, which would split Pt 5d."], "caution": "Some of these results are doubtful; see the notes after them.", "values": {"filled_shells": {"Pt 5d": {"electrons_per_atom": 9.3, "centre_eV": -3.78, "lower_mark_eV": -5.4, "upper_mark_eV": -2.2}, "Al 3p": {"electrons_per_atom": 2.6, "centre_eV": -3.88, "lower_mark_eV": -6.9, "upper_mark_eV": -0.6}}, "states_at_the_fermi_level_per_eV_per_atom": 0.32, "mean_states_per_eV_per_atom_in_ranges_from_the_fermi_level": {"−1.5 to 0 eV": 0.31, "−0.3 to 0 eV": 0.31, "0 to 0.3 eV": 0.31, "0 to 1.5 eV": 0.31}, "shares_at_the_fermi_level_percent": {"Pt 5d": 26, "Al 3p": 23, "the rest": 51}, "states_at_the_fermi_level_per_eV_per_atom_of_its_element": {"Pt 5d": 0.2, "Al 3p": 0.51}}, "structure": {"cell": {"a": 8.837, "b": 9.247, "c": 5.83}, "sites": [["Mg", "4g", 0.2519, 0, 0], ["Mg", "4h", 0.2732, 0, 0.5], ["Mg", "4i", 0, 0.253, 0], ["Pt", "4k", 0, 0, 0.2547], ["Pt", "8m", 0.25, 0.25, 0.257], ["Al", "4j", 0, 0.2286, 0.5]], "relaxed_in": "r²SCAN", "starting_structure": "a calculated one from the Alexandria database"}, "ground_state": {"method": "r²SCAN", "program": "our DFT code", "energy_above_hull_meV_per_atom": 81, "magnetic_order": "none"}, "notes_on_the_results": {"notes": ["Within 1.5 eV of the Fermi level the density of states, per eV and atom and averaged over about 0.1 eV, is highest (0.34) at −1.45 eV. Within 1.5 eV of the Fermi level it is lowest (0.25) at −0.90 eV.", "The rest of the states lies in shells that aren't named, such as most elements' outer s, or in no orbital, as between the atoms. At the Fermi level it is so large that the named shells are a poor description. Most metals' empty p shells aren't projected on, so their neighbours' counts and shares take in part of that weight."]}, "run_times": {"this_property": ["Our DFT code, r²SCAN single point with density of states (14 atoms, 6×6×6 k-mesh, 11×11×11 k-mesh for the density of states): 32 s on 16 vCPUs (AMD EPYC)."]}}